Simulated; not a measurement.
{"formula": "La2Ti2O7", "space_group": "P2_1", "property": "an insulator's quasiparticle gap, as photoemission measures it", "method": {"name": "G₀W₀, starting from the crystal as relaxed in r²SCAN", "program": "dft", "settings": {"start": "PBE"}, "as_run": ["G₀W₀ from PBE, by the DFT code, on the structure that r²SCAN relaxed in the DFT code, with the screening's full dependence on frequency and without spin–orbit coupling or phonons. G₀W₀'s gap includes the effect of the self-energy's off-diagonal terms."], "by_quantity": ["band gap, least direct gap: G₀W₀ from PBE"], "in_general": "One step of many-body perturbation theory corrects a starting functional's band edges for screened exchange and correlation. Excitons, phonons and spin–orbit coupling, which usually lower absorption edges, are left out. Started from r²SCAN it averaged 0.1 eV above 24 simple solids' measured gaps, and started from HSE06 0.3, scattering by 0.2. Those tests extrapolated the basis, where this calculation takes the DFT code's correction for it, and their errors needn't hold where compact d or f levels form a band edge. None of these tests had the self-energy's off-diagonal terms. The DFT code calculates the quasiparticle levels. Our own scripts extrapolate them in k-points, apply the DFT code's correction for the incomplete basis and the effect of its off-diagonal terms, interpolate the corrections onto the crystal's denser bands, and for heavy atoms may estimate spin–orbit coupling from its effect in r²SCAN.", "caveats": ["One step of GW depends on its start. From PBE it usually leaves gaps too narrow, most with shallow filled d levels, or where it more than doubles PBE's gap."]}, "caution": "Some of these results are doubtful; see the notes after them.", "structure": {"cell": {"a": 7.784, "b": 5.564, "c": 13.078, "beta": 98.57}, "sites": [["La", "2a", 0.1474, 0, 0.0819], ["La", "2a", 0.2267, 0.5906, 0.4026], ["La", "2a", 0.2792, 0.0963, 0.6148], ["La", "2a", 0.3505, 0.5429, 0.8894], ["Ti", "2a", 0.0318, 0.5845, 0.6193], ["Ti", "2a", 0.0775, 0.0533, 0.8225], ["Ti", "2a", 0.4168, 0.5491, 0.1741], ["Ti", "2a", 0.4726, 0.0858, 0.379], ["O", "2a", 0.0334, 0.3308, 0.5178], ["O", "2a", 0.0297, 0.8959, 0.686], ["O", "2a", 0.0864, 0.7929, 0.9076], ["O", "2a", 0.1033, 0.3861, 0.7266], ["O", "2a", 0.1216, 0.2734, 0.9303], ["O", "2a", 0.1741, 0.6319, 0.1952], ["O", "2a", 0.2233, 0.0508, 0.3924], ["O", "2a", 0.2733, 0.6612, 0.5932], ["O", "2a", 0.3274, 0.0217, 0.8084], ["O", "2a", 0.3834, 0.2782, 0.1028], ["O", "2a", 0.4033, 0.7633, 0.0611], ["O", "2a", 0.4381, 0.4001, 0.3154], ["O", "2a", 0.476, 0.3302, 0.5197], ["O", "2a", 0.4897, 0.8919, 0.2704]], "relaxed_in": "r²SCAN", "starting_structure": "a measured one from the Crystallography Open Database"}, "values": {"band_gap_by_G₀W₀_from_PBE_in_eV": 4.6, "least_direct_gap_by_G₀W₀_from_PBE_in_eV": 4.62, "excess_of_the_least_direct_gap_over_the_band_gap_by_G₀W₀_from_PBE_in_eV": 0.02}, "notes_on_the_results": {"notes": ["G₀W₀ from PBE, by the DFT code, on the structure that r²SCAN relaxed in the DFT code, with the screening's full dependence on frequency and without spin–orbit coupling or phonons. G₀W₀'s gap includes the effect of the self-energy's off-diagonal terms.", "Band gap by G₀W₀: 4.60 eV, indirect, from a point near k = (0, 0.18, 0) to Γ. At their nearest, the two edges' k-points lie 0.20 Å⁻¹ apart. The least direct gap is 4.62 eV, at Γ. Other k-points, in another valley or along a flat band, lie so near an edge in energy that whether the gap is direct is too close to tell. Taken at face value, the valence band is 0.04 eV lower at a point near k = (0, 0.25, 0.5) than at a point near k = (0, 0.18, 0). Here k is in the reciprocal axes of the conventional cell.", "In PBE, G₀W₀'s two edge states lie 2.91 eV apart. With bare exact exchange in place of PBE's exchange and correlation they would lie 15.5 eV apart, so screening and the bands' mixing together take back 10.9 eV. The quasiparticles' weights Z are 0.74 at the top and 0.74 at the bottom.", "Convergence: 12 k-points, with the screening and the empty bands cut off at 100 eV, give an unconverged 4.67 eV between the two states that form the edges once the basis is corrected, but before the bands mix. Extrapolating the mesh, from 4 and 12 points, changes that by −0.01 eV. The DFT code's own correction for the incomplete basis, taken from two further runs on that finer mesh, one without it and one with it and with the program's own choice of bands and screening cutoff, changes it by −0.04 eV. The self-energy's off-diagonal terms, which let the bands mix, are from one more run on that mesh, with more bands, and change the gap by −0.02 eV. An edge lies between the mesh's points, where the correction is interpolated. The numerical error is about ±0.26 eV, mostly from the basis. That error's share from the basis isn't measured for this crystal, but is taken as 40% of the correction, and at least 0.25 eV. That of the mixing is taken as 1% of the gap.", "PBE can mix the empty f levels of La with the d levels, which the off-diagonal terms can undo. The weights Z, the gaps between the same states and any remark on the bands' order are for the states before they mix. The compact d and f levels of La and Ti converge very slowly with the basis in GW, so where they form a band edge, the gap rests on the DFT code's correction for that basis, and may be off by a few tenths of an eV. But its accuracy isn't established for Ti, where the error may be larger. Spin–orbit coupling changes r²SCAN's gap by under 0.02 eV.", "The self-energy's off-diagonal terms, which G₀W₀ usually leaves out, are included here. They change its band gap by −0.02 eV, and that figure may be off by an amount that isn't measured for this crystal."], "on_the_method": {"caveats": ["PBE can mix the empty f levels of La with the d levels, which the off-diagonal terms can undo. The weights Z, the gaps between the same states and any remark on the bands' order are for the states before they mix. The compact d and f levels of La and Ti converge very slowly with the basis in GW, so where they form a band edge, the gap rests on the DFT code's correction for that basis, and may be off by a few tenths of an eV. But its accuracy isn't established for Ti, where the error may be larger.", "The self-energy's off-diagonal terms, which G₀W₀ usually leaves out, are included here. They change its band gap by −0.02 eV, and that figure may be off by an amount that isn't measured for this crystal.", "An edge lies between the mesh's points, where the correction is interpolated. The numerical error is about ±0.26 eV, mostly from the basis. That error's share from the basis isn't measured for this crystal, but is taken as 40% of the correction, and at least 0.25 eV. That of the mixing is taken as 1% of the gap."], "uncertainty_of_the_calculation": {"band gap": "0.26 eV"}}}, "run_times": {"this_calculation": ["G₀W₀@PBE quasiparticle energies with their ground state (44 atoms, 4 k-points, 1,448 bands, 100 eV screening cutoff): 16 min on 16 vCPUs (Intel Xeon).", "G₀W₀@PBE quasiparticle energies with their ground state (44 atoms, 12 k-points, 1,448 bands, 100 eV screening cutoff): 22 min on 60 vCPUs (AMD EPYC).", "G₀W₀@PBE quasiparticle energies without the basis correction, with their ground state (44 atoms, 12 k-points, 1,448 bands, 100 eV screening cutoff): 3.7 min on 16 vCPUs (Intel Xeon).", "G₀W₀@PBE quasiparticle energies with the basis correction, with their ground state (44 atoms, 12 k-points, 1,056 bands, 101 eV screening cutoff): 19 min on 16 vCPUs (Intel Xeon).", "G₀W₀@PBE quasiparticle energies with the basis correction and off-diagonal terms, with their ground state (44 atoms, 12 k-points, 1,299 bands, 101 eV screening cutoff): 45 min on 16 vCPUs (Intel Xeon).", "r²SCAN single point with band energies, 2 runs (44 atoms, 18 k-points): 14 s (bands at 2 k-points) and 38 s (bands at 4 k-points) on 16 vCPUs (Intel Xeon).", "r²SCAN+SOC single point with band energies (44 atoms, 18 k-points, with a search for the band edges over many further k-points): 2.4 min on 16 vCPUs (AMD EPYC).", "Together these used 45 vCPU-hours."]}}